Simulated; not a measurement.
{"formula": "RbAm(NH2)3", "space_group": "C2/c", "property": "band gap", "method": {"name": "HSE06, without phonons or spin–orbit coupling", "program": "dft", "known_error": "In our tests HSE06 left no gap in two magnets that are measured to have one of about 1 eV or more."}, "notes": ["The calculation keeps the crystal's symmetry, so it could miss a gap that needs orbitals or charges to order, or atoms to pair.", "The remaining notes are on the crystal's structure and ground state.", "Nearly all the compounds of Am from which the hull is built are copies of like elements' compounds, so a missing competing phase is likelier than usual.", "A partly filled 5f shell has several states in r²SCAN, and a calculation can end in one that is up to 0.1 eV per atom above the lowest, with another gap and another ranking of the magnetic orders. In our tests, r²SCAN's volumes for metals with moments on americium ran from 4 to 15% too large. In our tests against measurement, r²SCAN bound trivalent americium too weakly, by about 0.8 eV for each Am atom, and tetravalent by 0.4. So it can make americium divalent where it really isn't.", "The ground state's moments on americium are the spins alone, without the orbital moments that spin–orbit coupling brings. In trivalent americium, the usual kind, the orbital moment cancels the spin, so americium may really have no moment.", "DFT can miss strong correlation in the 5f bands of americium, so the real states at the Fermi level may be quite different.", "Without a U, r²SCAN can turn an insulating salt or complex with moments into a metal.", "r²SCAN can give a metal moments that are too large, or that the real one lacks, and can choose the wrong order."], "caution": "The crystal's structure or ground state is in some doubt; see the notes after the results.", "values": {"band_gap_eV": 0.0}, "structure": {"cell": {"a": 7.171, "b": 12.107, "c": 7.038, "beta": 110.93}, "sites": [["Rb", "4e", 0, 0.292, 0.25], ["Am", "4a", 0, 0, 0], ["N", "4e", 0, 0.8398, 0.25], ["N", "8f", 0.2536, 0.0792, 0.3495], ["H", "8f", 0.1099, 0.2133, 0.8336], ["H", "8f", 0.1439, 0.4836, 0.6088], ["H", "8f", 0.1647, 0.3593, 0.683]], "relaxed_in": "r²SCAN", "starting_structure": "a guess, made by putting other elements into another crystal's structure, with its cell estimated from like compounds, by learned potentials and a fit to DFT's volumes"}, "ground_state": {"method": "r²SCAN", "program": "dft", "energy_above_hull_meV_per_atom": 40, "band_gap_eV": 0.0, "band_gap_with_spin_orbit_eV": 0.0, "magnetic_order": "antiferromagnetic", "kind_of_order_is_decided_in_this_method": false}, "notes_on_the_results": {"notes": ["The bands touch, cross or nearly do, so any gap is under 0.05 eV.", "The band edges aren't followed once the gap has closed, so how far the bands overlap or have crossed is unknown.", "The remaining notes are on the crystal's structure and ground state.", "The magnetic order is undecided, since the lowest states are too close to rank with confidence.", "Spin–orbit coupling takes the ground state's density of states at the Fermi level from 0.09 to 0.23 per eV per atom."]}, "run_times": {"this_property": ["HSE06 single point with band energies, 2 runs (44 atoms, 24 k-points, bands at 8 k-points, spin-polarised): 21 to 26 min each on 32 vCPUs (Intel Xeon).", "PBEsol+U single point, 3 runs (44 atoms, 4 k-points, spin-polarised): 14 to 43 s each on 4 vCPUs (Intel Xeon), summing to 80 s.", "PBEsol+U search for the lowest filling of the orbitals (44 atoms, 4 k-points, spin-polarised, light settings): 61 s on 4 vCPUs (Intel Xeon).", "Together these used 25 vCPU-hours."]}}